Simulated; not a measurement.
{"formula": "BaSe2", "space_group": "I4/mmm", "property": "refractive index and optical absorption", "method": {"name": "r²SCAN+rVV10 by independent particles, moved to HSE06's gap, without excitons, local fields, phonons or spin–orbit coupling", "program": "dft", "known_error": "In our tests on 54 crystals with direct gaps over 1.2 eV, it missed the refractive index measured below the gap by 3% on average, while Abbe numbers were about a quarter too high, and absorption near the edge was often only half the measured."}, "notes": ["Local fields, which are strong in a molecule or a molecular ion, would lower the index most along its bonds, and can halve the birefringence.", "The onsets share the error of HSE06's gap. In our tests on 150 semiconductors to which it gave 1 to 4 eV, HSE06 missed the measured gap by 0.3 eV on average, and was up to about 1 eV too narrow in ionic ones.", "Coordinates of k are in the reciprocal axes of the conventional cell.", "The remaining notes are on the crystal's structure and ground state.", "The gap in r²SCAN+rVV10 is typically 20 to 30% too narrow, by our tests."], "caution": "Some of these results are doubtful; see the notes after them.", "structure": {"cell": {"a": 4.423, "c": 9.931}, "sites": [["Ba", "2a", 0, 0, 0], ["Se", "4e", 0, 0, 0.3793]], "relaxed_in": "r²SCAN+rVV10", "starting_structure": "a calculated one from the Alexandria database"}, "values": {"refractive_index_at_long_wavelengths": 2.32, "electronic_permittivity": 5.4, "refractive_index_at_589_nm": 2.66, "refractive_index_at_589_nm_by_polarisation": {"across c": 2.53, "along c": 2.9}, "birefringence_at_long_wavelengths": 0.331, "birefringence_at_589_nm": 0.378, "abbe_number": null, "onset_of_direct_absorption_at_1_per_μm_eV": 2.08, "onset_above_band_gap_eV": 0.1, "onset_of_direct_absorption_at_10_per_μm_eV": 2.81, "direct_absorption_at_589_nm_per_μm": 2.0, "efficiency_of_an_ideal_solar_cell_0.5_μm_thick_by_direct_absorption_percent": 19.5}, "ground_state": {"method": "r²SCAN+rVV10", "program": "dft", "energy_above_hull_meV_per_atom": 78, "magnetic_order": "none"}, "notes_on_the_results": {"notes": ["Every transition is moved up by 0.68 eV, which makes the least direct gap 2.07 eV, as in HSE06. The band gap in HSE06 is 1.98 eV, and without phonons nothing is absorbed between the two.", "The transition across r²SCAN+rVV10's least direct gap, at the zone-boundary point k = (0, 0, 1), is weak: its Kane energy 2|p|²/m is 0.78 eV, as a mean over polarisations (1.2 across c and 0.00 along c). That is summed over the 2 transitions within about 0.03 eV of the lowest. The first transition at that point whose mean Kane energy is 1 eV or more lies 2.53 eV higher.", "Some polarisation reaches 1 per μm at 2.07 eV, and at 2.28 eV all of them do, a spread of 0.21 eV. By axis, it is first reached at 2.07 eV across c and 2.28 eV along c.", "Up to 9 eV, the mean ε₂, smoothed by 0.1 eV, has peaks of 3.1 at 3.1 eV and 13 at 6.1 eV.", "Light of 589 nm lies above the direct gap, so the index there is the real part of a complex one, which we haven't tested and which can change fast with the wavelength. The mean index rises by 0.1422 from 656 to 486 nm, for an Abbe number of 11.6, which doesn't count, since the crystal absorbs at or near those wavelengths.", "Sunlight (AM1.5G) offers 15.1 mA/cm² above the band gap of 1.98 eV, of which a film 500 nm thick on a mirror, with no reflection at its front, absorbs 12.6 by direct transitions. With only the radiative loss of a perfect absorber with that gap, a film's efficiency would be 19.5%.", "Spin–orbit coupling, which is left out, narrows the band gap by 0.10 eV, and may move the onsets by as much.", "The remaining notes are on the crystal's structure and ground state.", "The crystal's strongest bonds, judged by their lengths, formed layers before its relaxation, and now form a three-dimensional network.", "Another structure of this formula, a measured one (COD 7221479) in space group C2/c, lies 67 meV per atom below the crystal."]}, "run_times": {"this_property": ["HSE06 single point with band energies (3 atoms, 147 k-points, bands at 5 k-points): 10 s on 16 vCPUs (Intel Xeon).", "r²SCAN+rVV10 single point with independent-particle optics (3 atoms, 200 k-points, 100-point k-mesh for the optics, 44 bands, k·p interpolation between the k-points): 25 s on 4 vCPUs (Intel Xeon).", "r²SCAN+rVV10 single point with independent-particle optics (3 atoms, 200 k-points, 1 k-point for the optics, 11 empty bands): 13 s on 4 vCPUs (Intel Xeon).", "Together these used 5.2 vCPU-minutes."]}}